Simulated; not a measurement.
{"formula": "Cs3B6H12Se4Br", "space_group": "P6_3mc", "property": "large polarons", "method": {"name": "r²SCAN, by Fröhlich's model and Feynman's solution of it, from the band masses, the Born charges and the vibrations at Γ", "program": "dft", "known_error": "In our tests on six simple semiconductors and halides, the electrons' coupling lay within 20% of the value that follows from measurements in five (listed by Devreese, arXiv:cond-mat/0004497) and was half of it in CuCl (whose measured phonon we took from memory), and holes, edges of d or f bands and compounds of Pb, Bi or Po weren't tested."}, "notes": ["Spin–orbit coupling is left out. Where an edge is made of the levels of Se or Br, other than s levels, it can change that carrier's mass severalfold, and the other values change with the mass.", "Masses are in electron masses, at the polar phonons' energy from each band edge, and α is the Fröhlich coupling. The model leaves out short-range forces, which can trap a carrier whatever its α.", "Here k is in the reciprocal vectors of the cell that is given.", "The remaining notes are on the crystal's structure and ground state.", "The gap in r²SCAN is typically 20 to 30% too narrow, by our tests."], "structure": {"cell": {"a": 10.721, "c": 8.887}, "sites": [["Cs", "6c", 0.1558, 0.8442, 0], ["B", "6c", 0.2308, 0.7692, 0.3657], ["B", "6c", 0.4363, 0.5637, 0.6689], ["H", "6c", 0.4338, 0.5662, 0.8046], ["H", "6c", 0.4963, 0.5037, 0.6174], ["H", "12d", 0.1076, 0.4044, 0.3236], ["Se", "2b", "1/3", "2/3", 0.2765], ["Se", "6c", 0.2258, 0.7742, 0.5969], ["Br", "2a", 0, 0, 0.254]], "relaxed_in": "r²SCAN", "starting_structure": "a calculated one from the Materials Project"}, "values": {"electron_frohlich_coupling": 6.78, "electron_polaron_binding_meV": null, "electron_polaron_mass_m_e": null, "hole_frohlich_coupling": 14.0, "hole_polaron_binding_meV": null, "hole_polaron_mass_m_e": null, "mean_longitudinal_polar_phonon_meV": 14}, "ground_state": {"method": "r²SCAN", "program": "dft", "energy_above_hull_meV_per_atom": 0, "magnetic_order": "none"}, "notes_on_the_results": {"notes": ["ε∞ is 3.08 and ε₀ is 5.70, and 1/ε∞ − 1/ε₀, as a mean over directions, is 0.149. The longitudinal polar modes that screen most lie between 8 and 30 meV. One mean stands for them only roughly.", "Electrons, at a point near k = (0.19, 0.01, 0.35): the conductivity mass is 2.3, and α uses ⟨√m⟩² = 1.8. Summed over the polar modes, α is 6.78, and with a mean phonon of 14 meV the length √(ħ/2mω) is 12.4 Å. The polaron is bound by 108 meV, and its mass is 32. The polaron's binding and mass count as no value, since so strongly coupled a carrier may well trap itself and hop, which a large polaron's model doesn't describe.", "Holes, at Γ: the conductivity mass is 11, and α uses ⟨√m⟩² = 7.5, over 2 bands. Summed over the polar modes, α is 14.00, and with a mean phonon of 14 meV the length √(ħ/2mω) is 6.1 Å. The polaron is bound by 326 meV, and its mass is 8100. With the band's anisotropy, the coupling adds to the polaron's mass, to first order, as α = 16.75 would in a round band. The bands' mixing, which is left out, would make the polaron heavier. By direction and band, the masses run from about 2.4 to 33 or more, so one mass stands for them only roughly. The polaron's binding and mass count as no value, since so strongly coupled a carrier may well trap itself and hop, which a large polaron's model doesn't describe.", "Each band within 0.12 eV of an edge is calculated out to 0.4 Å⁻¹ from it, and interpolated smoothly between the calculated directions. The conductivity mass is from the carriers' mean squared speed in those bands, by Boltzmann's weights. Their kT is set to two fifths of the phonons' energy, so that a parabolic band's current would be carried at that energy.", "For the coupling and the range of masses, a band is taken as a parabola in each direction, which understates α and the polaron's mass where it flattens further out. Where it doesn't reach the phonons' energy, the parabola is fitted where it comes nearest to that, and is rough. In the coupling, a split-off band counts by its Boltzmann factor at 300 K, or is left out if it's over 0.04 eV away and flat in some direction. A polaron's mass is the conductivity mass times the factor that Feynman's whole solution gives for the ellipsoid that best fits its band."]}, "run_times": {"this_property": ["r²SCAN DFPT Γ-point phonons, permittivity and Born charges with their ground state (52 atoms, 3×3×3 k-mesh, further k-points of its own for the field's response): 4.3 min on 16 vCPUs (Intel Xeon).", "r²SCAN single point with band energies, 3 runs (52 atoms, 3×3×3 k-mesh): from 27 s (bands at 1 k-point) to 7.2 min (bands at 393 k-points) on 16 vCPUs (Intel Xeon), summing to 9.9 min.", "Together these used 3.8 vCPU-hours."]}}